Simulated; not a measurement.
{"property": "local vibrational modes of a defect", "host": "germanium", "formula": "Ge", "defect": "P on a site of Ge paired with an interstitial F", "symbol": "P_Ge–F_i", "charge": "0", "space_group_of_the_host": "Fd-3m", "series": ["Local modes of P on a site of Ge paired with another defect, in germanium", "Local modes of P_Ge–F_i in germanium, by charge", "Local modes of P_Ge–F_i(0) across hosts"], "method": "Every value is calculated by DFT, and not measured, in the plane-wave PAW program VASP 6.6.1, and is in the meta-GGA r²SCAN unless it's under another method's name. The cell has 64 sites, on the measured lattice (at 298 K, doi:10.1107/S0021889875010965), with a shifted 2×2×2 k-mesh, a cutoff of 500 eV and the PAW files F_GW_new, Ge_d and P_GW. Each run began with a rough one in PBEsol. The form and spin that it starts from were the lowest at this charge in HSE06, in a search of many sites, shapes and spins in our DFT code, on an earlier build, in which this charge is stable for some Fermi levels. That leaves out states whose carrier spreads into the host's bands. Such a search misses a lower form in about 4% of cases. r²SCAN relaxed that start, and moved each light atom (F#1 and P#2) by ±0.02 Å along three axes. The other force constants began as the perfect supercell's in r²SCAN, with guessed springs for new bonds. Those that a local mode needs were then calculated, by further moves along it, until at least 95% of it lay along calculated moves. That analysis is by our own code. To compare methods, r²SCAN, the screened hybrid HSE06 and the GGAs PBEsol and RPBE were each set to relax the defect in a cell of 64 sites with one k-point, and to move it there along the highest of those modes, up to three (only the highest of a degenerate set), allowing for a small change in their shape. All keep that one lattice. Each method's own would change its values. There is no dispersion term, spin–orbit coupling, temperature or zero-point expansion of the lattice.", "lab_check": "For modes of heavier atoms, r²SCAN passed a check against 45 measured lines in semiconductors, with none in an oxide. It found no mode for one. Its harmonic values of the rest were 2.0% off on average and 9% at worst, and its changes between defects in one host were 8% off, with the right sign in 269 of the 270 that were over 3%. HSE06 was about 2% off, and PBEsol and RPBE 3 to 4% too low. Over both H and heavier atoms, 45 isotope shifts were 4.6% off. Most of the measured lines were read in abstracts, reviews and tables, and no mode in a gap of the host's bands was among them.", "known_error": "No larger cell was tried in this host. In silicon, a cell of this size with this k-mesh mostly gave wavenumbers up to 3% lower than one of 216 sites, and another structure for H beside Pt or Ag. Harder PAW files at 950 eV changed 115 defects' modes by 0.5% on average and 7% at most. Moving every atom changed three defects' by at most 0.2%. A mode near a band's edge can count as local in one cell and not in another, and one can be missed if it's weakly localised, above all in a gap, or if it lies mostly on a displaced neighbour. Under 1,000 cm⁻¹ HSE06's values, which come from its forces, are now and then rough. ", "definitions": "A local mode here lies outside the perfect crystal's phonon bands (over 1% above their top, or in a gap and 2.5% clear of them), and has at least 30% of its kinetic energy on the light atoms and their neighbours. The defect's other atoms may have modes of their own, which are given apart, and only where they were calculated and lie over 2% above the bands. The point group is that of the atoms within about 3 Å of the defect, to 0.05 Å. Modes that it makes degenerate are given as one, at their mean, since the cell's shape and its k-points can split them, and can lower the point group too. Wavenumbers are harmonic unless they're called anharmonic, and are for each element's commonest isotope. Whether a mode shows in infrared absorption or Raman scattering isn't calculated. A light atom's force constants and own wavenumbers are with every other atom held, along its three principal axes, and aren't lines of a spectrum. Its quartiles are those of the wavenumbers among which its kinetic energy along that axis is shared once all atoms move. Inside the host's bands these are rough, since they rest mostly on the perfect crystal's force constants, and are no sharp lines. A small v is a vacancy.", "notes": ["A light atom's bond is 2.5% off that of the search, whose cell had 216 sites, so this cell may be too small for it."], "structure_in_r²SCAN": {"shape": "One F lies between the sites, with 4 Ge at 2.09 to 2.52 Å. One P lies on a 4-fold site of Ge, with 4 Ge at 2.41 to 2.59 Å. Those two atoms are 4.68 Å apart.", "point_group": "C3v", "atoms_Å": {"F#1": "0.000 0.000 0.000", "P#2": "-2.702 -2.702 2.702", "Ge#3": "-1.204 -1.204 1.204", "Ge#4": "-1.360 -4.114 4.114", "Ge#5": "-4.113 -4.114 1.361", "Ge#6": "-4.114 -1.360 4.114", "Ge#7": "1.512 -1.328 -1.512", "Ge#8": "1.512 1.512 1.328", "Ge#9": "-1.328 1.512 -1.512"}, "largest_force_left_eV/Å": 0.005}, "electrons_in_r²SCAN": {"net_spin_μB": 0, "least_gap_within_one_spin_at_the_k_point_eV": 0.89, "energies_of_other_net_spins_above_it_unrelaxed_with_64_sites_and_one_k_point_eV": {"2 μB": 0.82}}, "top_of_the_host's_phonon_bands_in_r²SCAN": "297 cm⁻¹, from the force constants of a perfect cell of 216 sites.", "local_modes": [{"r²SCAN_wavenumber_cm⁻¹": 338, "degeneracy": 2, "split_in_this_cell_into_cm⁻¹": [338, 338], "lies": "14% above the host's phonon bands", "shares_of_its_kinetic_energy": {"P#2": 0.76, "Ge#4": 0.06, "Ge#6": 0.06, "Ge#5": 0.06, "Ge#3": 0.02}, "by_method_with_64_sites_and_one_k_point_cm⁻¹": {"r²SCAN": 345, "HSE06": 349, "PBEsol": 331, "RPBE": 341}, "methods'_range_as_%_of_their_mean": 5.3}, {"r²SCAN_wavenumber_cm⁻¹": 313, "degeneracy": 1, "lies": "6% above the host's phonon bands", "motion": "It's shared by F#1 and P#2.", "shares_of_its_kinetic_energy": {"P#2": 0.5, "F#1": 0.16, "Ge#4": 0.06, "Ge#5": 0.06, "Ge#6": 0.06}, "moves_for_a_longest_of_1": {"F#1": "0.42 0.42 -0.43", "P#2": "-0.58 -0.58 0.58", "Ge#4": "0.05 0.15 -0.15", "Ge#5": "0.15 0.15 -0.05", "Ge#6": "0.15 0.05 -0.15"}, "changes_of_bonds_with_those_moves": {"F#1–Ge#3": 0.69, "F#1–Ge#7": -0.28, "F#1–Ge#9": -0.28, "F#1–Ge#8": -0.26, "P#2–Ge#5": -0.51, "P#2–Ge#6": -0.51, "P#2–Ge#4": -0.5, "P#2–Ge#3": 1.04}, "direction_of_P#2's_move": "0° from a ⟨111⟩ direction", "by_method_with_64_sites_and_one_k_point_cm⁻¹": {"r²SCAN": 310, "HSE06": 314, "PBEsol": 299, "RPBE": 309}, "methods'_range_as_%_of_their_mean": 5.0}], "light_atoms_in_r²SCAN": [{"atom": "F#1", "neighbours_Å": {"Ge#3": 2.086, "Ge#7": 2.517, "Ge#9": 2.517, "Ge#8": 2.517}, "principal_axes": [{"axis": "-0.57 -0.57 0.59", "force_constant_eV/Å²": 5.32, "own_wavenumber_cm⁻¹": 276, "quartiles_cm⁻¹": [260, 290, 300]}, {"axis": "0.50 0.33 0.80", "force_constant_eV/Å²": 3.35, "own_wavenumber_cm⁻¹": 219, "quartiles_cm⁻¹": [200, 230, 230]}, {"axis": "-0.65 0.75 0.09", "force_constant_eV/Å²": 3.29, "own_wavenumber_cm⁻¹": 217, "quartiles_cm⁻¹": [200, 230, 230]}]}, {"atom": "P#2", "neighbours_Å": {"Ge#5": 2.406, "Ge#6": 2.406, "Ge#4": 2.406, "Ge#3": 2.594}, "principal_axes": [{"axis": "0.73 -0.05 0.68", "force_constant_eV/Å²": 10.7, "own_wavenumber_cm⁻¹": 307, "quartiles_cm⁻¹": [340, 340, 340]}, {"axis": "0.36 -0.81 -0.45", "force_constant_eV/Å²": 10.7, "own_wavenumber_cm⁻¹": 307, "quartiles_cm⁻¹": [340, 340, 340]}, {"axis": "-0.58 -0.58 0.57", "force_constant_eV/Å²": 8.68, "own_wavenumber_cm⁻¹": 276, "quartiles_cm⁻¹": [240, 310, 310]}]}], "bonds_by_method_with_64_sites_and_one_k_point_Å": {"F#1–Ge#3": {"r²SCAN": 2.05, "HSE06": 2.05, "PBEsol": 2.094, "RPBE": 2.154}, "mean from P#2 to Ge#5, Ge#6 and Ge#4": {"r²SCAN": 2.408, "HSE06": 2.405, "PBEsol": 2.409, "RPBE": 2.407}}, "host_crystal": {"primitive_cell_Å": ["0.0000 2.8289 -2.8289", "-2.8285 -2.8288 0.0000", "0.0000 2.8289 2.8289"], "supercell_matrices": {"64 sites": [[2, 4, 2], [2, 0, 2], [2, 0, -2]]}}, "run_times": ["r²SCAN relaxation, force constants and local modes, in VASP, in the small cell, on a 2×2×2 k-mesh (65 atoms): 8,784 s on 32 vCPUs (AMD EPYC).", "r²SCAN relaxation and displacements, in VASP, in the small cell (65 atoms): 2,112 s on 16 vCPUs (AMD EPYC).", "HSE06 relaxation and displacements, in VASP, in the small cell (65 atoms): 3,013 s on 32 vCPUs (AMD EPYC).", "PBEsol relaxation and displacements, in VASP, in the small cell (65 atoms): 1,036 s on 16 vCPUs (AMD EPYC).", "RPBE relaxation and displacements, in VASP, in the small cell (65 atoms): 784 s on 16 vCPUs (AMD EPYC).", "r²SCAN single point at another spin, in VASP, in the small cell (65 atoms): 266 s on 32 vCPUs (AMD EPYC)."]}